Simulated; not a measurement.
{"title": "A matched pair for the selective deposition of Mo: Mo(PhEt)₂, with no inhibitor, on Mo(110) and on hydroxylated SiC", "precursor": "Mo(PhEt)₂ [bis(ethylbenzene)molybdenum]", "co-reactant": "H₂ [hydrogen]", "series": ["Selective deposition: each precursor, with no inhibitor, on two surfaces. The first is bare Mo(110), and the second is 4H-SiC(0001), with one OH on each top Si atom", "Selective deposition: Mo(PhEt)₂ [bis(ethylbenzene)molybdenum], with no inhibitor, on two surfaces. The first is bare Mo(110), and the second is each member in turn"], "method": "Plane-wave PAW DFT, on periodic slabs. Learned potentials quenched any glass and proposed the poses and paths, and r²SCAN+rVV10 refined the lowest, so it gives the structures, bond lengths and charges. The other functionals' energies are single points on those structures, with hybrids only where the slab has a gap. A lower pose or path may exist, and only a few sorts of first reaction were searched.", "known_errors": "Such calculations failed our test of whether they predict a measured selectivity. A kinetic rule, which we fixed beforehand, turned their energies into a call of growth on one surface, on the other, or with no selectivity. It was right for 22 of 50 published cases (44%), where always saying “no selectivity” is right for 25. Of the 25 selective cases it got 6 and had 3 backwards, and it called 9 of the other 25 selective. Where all the functionals agreed it was right for 19 of 38. On 24 further cases it got 11, as does that same guess. This tests the slabs, the energies and that rule together, and says nothing of any one energy's accuracy. The simpler comparisons of rates that are given here weren't tested themselves, and neither they nor the methods' agreement should be read as a forecast of whether or where a film grows. Each surface is one small, ideal patch, which is taken to stay as it is. A rate is that of the most reactive site that was found, however scarce, so a face with few such sites can seem as reactive as one with many. Steps, grain boundaries, dirt, later reactions, the precursor's decomposition in the gas and the growth of nuclei are left out, so a ratio of first steps' rates isn't a film's selectivity. This method's transition states missed our check against measurements: r²SCAN+rVV10 put 18 of 19, mostly of small molecules on silicon and metals, lower against the gas than experiments do, and was off by 0.38 eV on average (76% of their mean size, or 3.7 decades in a rate at 250 °C), and rev-vdW-DF2 by 0.30 eV (59%). A second check judged r²SCAN+rVV10's mean errors by pass marks that we fixed beforehand. Its measurements are mostly of small molecules, and its desorptions mostly of weakly bound ones, near 200 K. The 55 free-energy barriers to desorption from metals were 22% off, mostly too high, which passes, but is no better than guessing one value for all (rev-vdW-DF2 was 30% off, mostly too low, and misses). Without Au and Ag r²SCAN+rVV10's error is 32%, which would miss. The 31 on bare oxides and graphite were 18% off, which passes (rev-vdW-DF2 was 29% off, and misses). The 20 prefactors of desorption were 1.5 decades off, mostly too high, which only just passes, but is no better than guessing one value for all. The 16 free-energy barriers to a first reaction on metals were 26% off, mostly too low, which misses (rev-vdW-DF2 was 26% off, mostly too low, and misses). The 14 free-energy barriers to a layer's decomposition on metals were 51% off, mostly too high, which misses, and is no better than guessing one value for all (rev-vdW-DF2 was 50% off, and misses). The worst was four times too high, in a perfect layer that left its fragments no free site, and 3 more layers gave no value. The 10 chances that a precursor reacts at a collision were 4.2 decades off, too high in 8, which misses, and is no better than guessing one value for all (rev-vdW-DF2 was 4.0 decades off, too high in 8, and misses). About half of those references are our estimates from the dose that saturates a face, whereas the calculation is for its best site. The 12 chances that H₂ or CH₄ reacts at a collision with a metal were 1.6 decades off, too high in 12, which passes (rev-vdW-DF2 was 1.0 decades off, too high in 10, and passes). The 43 full layers' densities were 27% off, which misses. On metals the outcome was right for 42 of 43 molecules that react on heating, and 18 of 27 that leave whole, which misses. Another 5 of its slowest cases hadn't ended. No rate was checked for a precursor of Mo, Ru or Hf, on a native oxide, or for any precursor on a layer.", "definitions": "Energies are electronic ones, in eV, with no zero-point term. A binding energy, a top and a reaction energy count from the surface and the molecule apart, and are negative where they lie lower. A reaction's top is its highest saddle, or what stands in for one, and its products may lie higher still. Its barrier is that top above the whole molecule's bound state, as it's given. No barrier was searched between that state and the gas or a path's start, so the desorption barrier is taken as the binding's size. A reaction's values are those of the site where its path was followed, and its product may lie lower at another. A table of the fastest reaction's rates takes each method's own fastest at each temperature. A star marks what is bound to the surface, and ·H a molecule or ligand that has taken up a hydrogen.", "rates": {"about": "Rates are by transition-state theory, from each named method's energies on r²SCAN+rVV10's structures, with a value for each temperature. The spread is the range of the methods' logarithms. rev-vdW-DF2 and optB88-vdW are close kin, so their agreement shows little. Gases are ideal, with their translation, rigid rotation, symmetry number and spin. Calculated vibrations are r²SCAN+rVV10's harmonic ones, of the whole molecule and of the surface's light atoms that it engages. A small imaginary one counts as real, and any under 50 cm⁻¹ is raised to that. Estimated vibrations come from a rule of ours, which turns a gas's rigid motions into soft vibrations and is fitted to calculated ones, so their prefactors are only typical ones. On 919 calculated states, most of them outside that fit, it misses the free energy's thermal part by 12% on average (about 13-fold in a rate at 280 °C), and by far more with bulky ligands, so it's shifted to match a like calculated state where there is one. Every site is taken to cover 0.2 nm², to match the calculated one, to ignore its neighbours and to trap each molecule that strikes it while it's empty. Desorption follows from that by detailed balance. “At once” marks a constant over kT/h, about 10¹³ s⁻¹, where this theory fails and no spread is given. A reaction's rate is how fast an unreacted site is converted for good, if that were its only reaction. A product can fall back until its by-product leaves, or until a further step uses it up, which is assumed to take a second. Only the time that a site spends unreacted is counted, so a rate can exceed that step's. An H atom that splits off an arriving molecule on a metal is assumed not to return. The rate includes the wait for a molecule, so it can't exceed the collisions, and methods that all reach that limit may still differ on the barrier. Tunnelling, other conformers and a weakly bound molecule's free gliding are left out, so the spread isn't the whole error. These are single steps on an ideal face, and not rates of growth.", "celsius": [150, 250, 350], "pressures_Pa": {"precursor": 10, "co-reactant": 100}}, "surfaces": {"Mo(110)": {"is": "bare Mo(110)", "work_function_eV": {"r²SCAN+rVV10": 4.74}}, "hydroxylated SiC": {"is": "4H-SiC(0001), with one OH on each top Si atom", "note": "The full, ordered layer is an idealised ending. It ends on a hexagonally stacked bilayer, which is one of this polytype's two sorts of terrace.", "slab's_band_edges_from_the_vacuum_eV": {"r²SCAN+rVV10": {"highest_filled": -5.78, "lowest_empty": -3.0}, "HSE06-D3(BJ)": {"highest_filled": -6.28, "lowest_empty": -2.91}}}}, "precursor_on_the_clean_surfaces": {"hydroxylated SiC": {"cell": "0.98 nm², 132 atoms before the gas, 1×1 k-points and 540 eV", "doubts": ["Some of these results are doubtful; see the notes after them."], "whole_molecule": {"held_by": "no bond or hydrogen bond, going by distances", "shortest_distances_Å": {"its H to the face's O": 2.29}, "bader_charge_of_the_bound_molecule_e": 0.04, "binding_energy_eV": {"r²SCAN+rVV10": -0.91, "rev-vdW-DF2": -0.79, "optB88-vdW": -1.16, "HSE06-D3(BJ)": -0.95, "spread": "0.37 eV (41%)"}, "vibrations": "calculated", "desorption": {"log10_prefactor_per_second_at_250_C": 18.1, "log10_rate_constant_per_second": {"r²SCAN+rVV10": [8.6, 10.4, 11.6], "rev-vdW-DF2": [10.0, 11.6, 12.6], "optB88-vdW": [5.7, 8.1, 9.7], "HSE06-D3(BJ)": [8.1, 10.1, 11.3], "spread": [4.3, 3.5, 2.9]}}}, "fastest_reaction_by_r²SCAN+rVV10_at_250_C": {"equation": "Mo(PhEt)₂ → Mo(PhEt)* + PhEt", "doubts": ["Some of these results are doubtful; see the notes after them."], "sort": "loss of its PhEt to the gas", "lengths_at_its_top_Å": {"Mo–C, parting": 2.63}, "reaction_energy_with_the_by_product_in_the_gas_eV": {"r²SCAN+rVV10": 1.1, "rev-vdW-DF2": 1.2, "optB88-vdW": 1.02, "HSE06-D3(BJ)": 1.03, "spread": "0.18 eV (16%)"}, "desorption_barrier_of_the_by_product_eV": {"r²SCAN+rVV10": 0.68, "rev-vdW-DF2": 0.61, "optB88-vdW": 0.88, "HSE06-D3(BJ)": 0.74, "spread": "0.27 eV (40%)"}, "vibrations": "calculated", "log10_prefactor_per_second_at_250_C": 13.4, "notes_on_the_results": {"doubts": ["One of its bonds parts where no saddle was located, so its saddle is that of another stage.", "Its saddle is very loose, or another motion's.", "On its path the molecule comes near its periodic image, so the values include that contact.", "A path with a saddle 0.35 eV lower was passed over, for its poorer product or its other stages."]}}, "other_reactions": [{"equation": "O–H* + Mo(PhEt)₂ → O–Mo(PhEt)(PhEt·H)*", "doubts": ["Some of these results are doubtful; see the notes after them."], "r²SCAN+rVV10": {"reaction_energy_eV": 1.24}, "notes_on_the_results": {"doubts": ["At 250 °C its product mostly falls back.", "Its path passes through a reacted state 1.0 eV below its product in r²SCAN+rVV10, in which the new bonds aren't yet those of the equation. The reaction may stop there, and that earlier step has no rate of its own here.", "On its path the molecule comes near its periodic image, so the values include that contact.", "A path with a saddle 1.05 eV lower was passed over, for its poorer product or its other stages."]}}], "notes_on_the_results": {"doubts": ["In r²SCAN+rVV10 the bound molecule closes the slab's gap, so part of an electron has probably moved between them, and the binding may depend more than usual on the cell and the functional."]}}}, "co_reactant_on_the_clean_surface": {"Mo(110)": {"cell": "1.12 nm², 64 atoms before the gas, 3×3 k-points and 510 eV", "whole_molecule": {"held_by": "2 bonds between its H and the face's Mo", "shortest_distances_Å": {"its H to the face's Mo": 1.88}, "its_most_stretched_bond": "H–H, by 17%", "bader_charge_of_the_bound_molecule_e": -0.17, "binding_energy_eV": {"r²SCAN+rVV10": -0.5, "rev-vdW-DF2": -0.4, "optB88-vdW": -0.35, "spread": "0.15 eV (30%)"}, "vibrations": "calculated", "desorption": {"log10_prefactor_per_second_at_250_C": 14.5, "log10_rate_constant_per_second": {"r²SCAN+rVV10": [9.2, 10.2, 10.9], "rev-vdW-DF2": [10.3, 11.1, 11.7], "optB88-vdW": [10.9, 11.6, 12.1], "spread": [1.7, 1.4, 1.2]}}}, "fastest_reaction_by_r²SCAN+rVV10_at_250_C": {"equation": "H₂ → H* + H*", "sort": "scission of its H–H bond", "lengths_at_its_top_Å": {"H–H, parting": 1.06}, "bader_charge_of_the_gas's_atoms_at_its_end_e": -0.98, "barrier_eV": {"r²SCAN+rVV10": 0.05, "rev-vdW-DF2": 0.07, "optB88-vdW": 0.08, "spread": "0.03 eV"}, "top_eV": {"r²SCAN+rVV10": -0.45, "rev-vdW-DF2": -0.34, "optB88-vdW": -0.27, "spread": "0.18 eV (40%)"}, "reaction_energy_eV": {"r²SCAN+rVV10": -1.62, "rev-vdW-DF2": -1.41, "optB88-vdW": -1.33, "spread": "0.29 eV (18%)"}, "vibrations": "calculated"}, "log10_rate_of_the_fastest_reaction_per_site_per_second": {"r²SCAN+rVV10": [6.3, 6.2, 6.2], "rev-vdW-DF2": [6.3, 6.2, 6.1], "optB88-vdW": [6.2, 6.2, 6.1], "spread": [0.1, 0.0, 0.1]}}}, "comparison": {"about": "These are calculated steps on ideal slabs, and no forecast of whether or where a film grows, even where the methods agree. A rule that we built on such steps called 22 of 50 published cases of selective deposition rightly (44%), where always saying “no selectivity” gets 25. What follows comes from the same states as the rates above. The precursor's uptake is how often an empty site gains it for at least a second. Where the bound molecule stays that long, every collision is assumed to count, less any that a calculated saddle before that state turns back. Otherwise it's the collisions times the chance of its likeliest reaction that leaves its central atom there. It has a range where a product can fall back or carry that atom off, or where the whole molecule, if it ignored its neighbours, would fill most sites but leaves within a second, as the further step that uses that state up takes a second or no time. Where r²SCAN+rVV10 has a by-product leave within that second, its calculated exit is the further step, and gives no range.", "log10_of_the_precursor's_uptake_on_Mo(110)_over_that_on_hydroxylated SiC": {"r²SCAN+rVV10": [23.1, 19.6, 17.2], "rev-vdW-DF2": [24.8, 21.0, 18.4], "optB88-vdW": [18.8, 16.1, 14.3], "spread": [6.0, 4.9, 4.1]}, "at_250_C": "By r²SCAN+rVV10, on Mo(110) the precursor binds by 4.0 eV and stays, and is assumed to be taken up at every collision, which is an upper limit, as any barrier on its way in is left out. On Mo(110) its bound state already has a bond far longer than in the gas, and so is partly reacted. On hydroxylated SiC the precursor is taken up by reacting (Mo(PhEt)₂ → Mo(PhEt)* + PhEt), at under 10^-10 s⁻¹. On hydroxylated SiC part of that reaction's way has no calculated top, so the rate may be too high. On hydroxylated SiC that reaction may have an easier way than the one that is given, so the rate may be too low. Its calculated uptake is at least tenfold faster on Mo(110) by all 3 methods."}, "run_times": {"about": "Measured hours of all the calculations that this pair draws on, most of which other records share. A card is a GPU.", "programs": ["dft", "dft", "PET-MAD-S 1.6.0", "simple-dftd3 1.7"], "r²SCAN+rVV10": {"core_hours": 943.66}, "rev-vdW-DF2": {"core_hours": 51.41}, "optB88-vdW": {"core_hours": 49.88}, "HSE06-D3(BJ)": {"core_hours": 45.72}, "searches, and other runs": {"core_hours": 191.61, "card_hours": 0.15}}}